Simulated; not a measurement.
{"formula": "Sr2PdH4", "space_group": "Pnma", "property": "elastic stiffness", "method": {"name": "r²SCAN, from the stresses under strains of about 1% with the atoms relaxed, at 0 K", "program": "dft", "known_error": "In our tests of r²SCAN on semiconductors and insulators without moments, the bulk modulus was typically 6% from the measured one (167 crystals), and the shear modulus 4%, mostly too high (57)."}, "notes": ["The constants are the independent ones, in Voigt's notation, with x along a and y in the plane of a and b.", "The first three moduli are a polycrystal's, as Hill's means of Reuss's and Voigt's bounds, and they give the sound speeds and the Debye temperature. The hydrostatic bulk modulus is a single crystal's, in the limit of zero pressure. The minimum conductivity is Cahill's estimate of what vibrations alone would carry in the same solid fully disordered, at high temperature, and isn't the crystal's.", "An elastically stable crystal can still have unstable vibrations.", "The remaining notes are on the crystal's structure and ground state.", "The gap in r²SCAN is typically 20 to 30% too narrow, by our tests."], "structure": {"cell": {"a": 7.614, "b": 5.49, "c": 9.693}, "sites": [["Sr", "4c", 0.0102, 0.25, 0.1689], ["Sr", "4c", 0.3502, 0.25, 0.9081], ["Pd", "4c", 0.2602, 0.25, 0.5835], ["H", "4c", 0.1766, 0.25, 0.4107], ["H", "4c", 0.4908, 0.25, 0.6013], ["H", "8d", 0.1751, 0.5162, 0.6571]], "relaxed_in": "r²SCAN", "starting_structure": "a calculated one from the Materials Project"}, "values": {"bulk_modulus_GPa": 48.9, "shear_modulus_GPa": 29.5, "young_modulus_GPa": 73.7, "poisson_ratio": 0.25, "elastically_stable": true, "elastic_constants_GPa": {"C11": 87.1, "C12": 28.3, "C13": 30.9, "C22": 92.0, "C23": 27.1, "C33": 88.9, "C44": 30.5, "C55": 25.1, "C66": 32.0}, "density_g_per_cm3": 4.68, "hydrostatic_bulk_modulus_GPa": 48.9, "bulk_modulus_bounds_GPa": [48.9, 48.9], "shear_modulus_bounds_GPa": [29.3, 29.6], "universal_anisotropy_index": 0.05, "bulk_over_shear_modulus": 1.66, "young_moduli_along_x_y_z_GPa": [72.1, 79.1, 74.4], "linear_compressibilities_along_x_y_z_per_TPa": [6.87, 6.75, 6.8], "longitudinal_sound_speed_km_per_s": 4.34, "transverse_sound_speed_km_per_s": 2.51, "mean_sound_speed_km_per_s": 2.79, "debye_temperature_K": 340, "minimum_lattice_thermal_conductivity_W_per_m_K": 0.88}, "ground_state": {"method": "r²SCAN", "program": "dft", "energy_above_hull_meV_per_atom": 0, "magnetic_order": "none"}, "run_times": {"this_property": ["r²SCAN relaxation in a fixed cell for the elastic constants, 7 runs (28 atoms, 54 k-points): from 10 s (2 steps) to 23 s (5 steps) on 16 vCPUs (AMD EPYC), summing to 2.0 min."]}}